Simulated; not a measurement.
{"formula": "Mo2NCl8", "space_group": "P2/c", "property": "magnetic ground state among collinear orders", "method": {"name": "r²SCAN+U+rVV10 (U = 2.7 eV on Mo)", "program": "dft", "known_error": "On oxides and halides with a U in our tests, it told rightly whether a magnet has a net moment or is an antiferromagnet in 158 of 184, missed measured ordered moments by 0.3 μB on average, and gave an order to 10 of 11 that really have none. Its competing phases and elements may have used any of our builds. Put on one zero, their energies agreed within 0.13 meV per atom in nine of ten, but about one magnetic run in fifty ended in another state."}, "notes": ["The moments are spins alone, and a site's is that within a sphere whose radius is about 0.4 of its atom's shortest bond. That holds only a third to three quarters of a 4d or 5d ion's spin.", "A label such as Mo1 counts that element's sites, in the structure's order.", "A real form can lie above another if it is made at high pressure or temperature. DFT can also misrank two forms, as r²SCAN puts rutile above anatase, and hcp Co above bcc.", "A U can give moments to a compound with one d electron that really has none, as it does the metal SrVO₃, and VO₂, whose ions really pair."], "caution": "Some of these results are doubtful; see the notes after them.", "structure": {"cell": {"a": 10.021, "b": 6.267, "c": 17.819, "beta": 101.96}, "sites": [["Mo", "4g", 0.0598, 0.0486, 0.161], ["Mo", "4g", 0.3916, 0.176, 0.6245], ["N", "4g", 0.2018, 0.0567, 0.6416], ["Cl", "2e", 0, 0.7651, 0.25], ["Cl", "2f", 0.5, 0.0128, 0.25], ["Cl", "4g", 0.053, 0.3657, 0.1002], ["Cl", "4g", 0.1001, 0.1183, 0.9293], ["Cl", "4g", 0.1663, 0.1974, 0.2826], ["Cl", "4g", 0.2841, 0.3232, 0.5118], ["Cl", "4g", 0.3431, 0.4388, 0.7009], ["Cl", "4g", 0.4008, 0.3047, 0.8869], ["Cl", "4g", 0.4112, 0.1555, 0.0771]], "relaxed_in": "r²SCAN+U+rVV10 (U = 2.7 eV on Mo)", "starting_structure": "a measured one from the Crystallography Open Database"}, "values": {"magnetic_order": "antiferromagnetic", "kind_of_order_is_decided_in_this_method": true, "net_moment_μB_per_formula_unit": 0.0, "site_moments_μB": {"Mo1": [0.06, -0.06], "Mo2": [0.65, -0.65], "N": [0.08, -0.08], "Cl7": [0.05, -0.05], "Cl9": [0.04, -0.04]}, "list_of_orders": [{"order": "the ground state's order (spins opposed in all of the Mo2–Mo2 pairs at 4.56 Å, none at 5.76 Å, all at 6.27 Å and none at 8.46 Å)", "energy_meV_per_magnetic_atom": -6.7}, {"order": "spins opposed in all of the Mo2–Mo2 pairs at 4.56 Å, none at 5.76 Å, all at 6.27 Å and all at 8.46 Å", "energy_meV_per_magnetic_atom": -6.4}, {"order": "spins opposed in all of the Mo2–Mo2 pairs at 4.56 Å, all at 5.76 Å, none at 6.27 Å and none at 8.46 Å", "energy_meV_per_magnetic_atom": -6.2}, {"order": "spins opposed in all of the Mo2–Mo2 pairs at 4.56 Å, all at 5.76 Å, none at 6.27 Å and all at 8.46 Å", "energy_meV_per_magnetic_atom": -6.0}, {"order": "parallel spins", "energy_meV_per_magnetic_atom": 0}]}, "ground_state": {"method": "r²SCAN+U+rVV10", "program": "dft", "energy_above_hull_meV_per_atom": 199}, "notes_on_the_results": {"notes": ["By their coarse meshes of k-points, the list's energies can be several meV off.", "The crystal's relaxation began in space group Pc with 44 atoms in the primitive cell, and ended within 0.03 Å of the higher symmetry of space group P2/c.", "Another structure of this formula, one built by analogy with a form of W₂NCl₈, in space group P-1, lies 11 meV per atom below the crystal.", "Spins are opposed in all of the Mo2–Mo2 pairs at 4.55 Å and in none at 5.77 Å.", "This is the lowest state found from 18 collinear starts. The list's distances and energies, per magnetic atom, are from rougher runs with fewer k-points, on the structure relaxed from parallel spins. With the two compared states relaxed and with the full k-points, this state lies 7.0 meV per magnetic atom below parallel spins. The list leaves out further states, from −4.1 up. The atoms that count as magnetic here are half of the Mo.", "The electrons with a U may settle in several states, and this is the lowest that a search found in this cell.", "The gap in r²SCAN+U+rVV10 may be too narrow, but a U on Mo or W can also open a gap in a crystal that is really a metal."]}}